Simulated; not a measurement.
{"material": "amorphous In₇₀Sn₁₈W₁₂ oxide", "nominal_atomic_percent": {"In": 25.27, "O": 63.9, "Sn": 6.5, "W": 4.33}, "how_its_cells_were_made": "The learned potential PET-MAD-S 1.6 cooled 6 melts of about 102 atoms (starting temperature 3000 to 3400 K) at 69 to 200 K/ps, with its pressure corrected to DFT's, to 45% of their starting temperature, and then to 300 K in a few ps. VASP, in r²SCAN+rVV10 without spin, then relaxed each glass's atoms and volume at 0 K. Springs kept the hot anions from pairing. So fast a quench leaves more disorder than a real glass has, and the composition may really crystallise or unmix.", "cell": "Number 1 of 6. One cell's values scatter about the glass's.", "atoms_in_the_cell": {"In": 26, "O": 65, "Sn": 7, "W": 4}, "structure": {"method": "A learned potential's quench, last relaxed in r²SCAN+rVV10 by our DFT code.", "cubic_cell_side_angstrom": 11.017, "positions_angstrom": {"In": [[8.22, 6.85, 1.03], [0.19, 0.12, 6.77], [0.22, 8.49, 1.21], [2.2, 6.15, 5.15], [7.95, 2.8, 0.27], [4.08, 7.9, 2.1], [8.17, 1.76, 4.44], [2.31, 5.41, 8.15], [7.86, 1.56, 7.77], [8.08, 6.19, 8.83], [10.63, 0.56, 10.04], [7.39, 4.59, 5.95], [3.88, 9.87, 6.62], [9.92, 7.68, 5.83], [5.25, 10.86, 2.83], [2.24, 11.01, 1.37], [6.09, 9.41, 9.74], [1.43, 3.12, 4.8], [2.24, 5.44, 1.9], [7.48, 9.64, 6.82], [0.08, 2.8, 1.72], [2.58, 1.88, 8.31], [5.89, 4.13, 2.72], [10.62, 8.2, 8.91], [5.25, 6.94, 7.26], [10.57, 3.48, 7.38]], "O": [[5.9, 8.81, 2.85], [9.94, 0.42, 4.98], [1.05, 2.06, 6.59], [5.28, 6.02, 1.96], [10.6, 4.12, 3.56], [3.11, 6.51, 0.38], [10.07, 9.43, 7.21], [5.9, 2.25, 4.04], [8.15, 8.57, 5.19], [9.89, 1.35, 8.21], [8.76, 3.01, 6.27], [4.23, 6.46, 9.11], [7.8, 8.76, 0.3], [1.47, 7.25, 9.06], [1.34, 0.32, 8.75], [0.72, 7.64, 4.96], [3.83, 3.84, 1.77], [8.57, 0.62, 0.09], [1.02, 4.74, 6.31], [5.59, 8.74, 6.05], [9.4, 9.78, 2.1], [7.13, 0.64, 5.95], [0.33, 0.72, 1.0], [9.1, 5.79, 5.08], [1.73, 7.51, 2.35], [6.45, 5.14, 7.85], [5.98, 2.85, 6.74], [3.37, 9.84, 2.71], [0.81, 9.89, 2.83], [7.03, 5.91, 10.63], [10.0, 2.85, 10.89], [10.09, 6.7, 2.44], [2.32, 2.42, 0.14], [6.92, 7.93, 8.33], [4.45, 1.87, 9.73], [0.96, 4.06, 9.02], [3.54, 3.69, 7.93], [2.35, 4.69, 3.77], [2.0, 10.06, 5.75], [7.64, 6.62, 3.03], [4.91, 8.19, 0.04], [1.1, 1.71, 3.25], [4.15, 9.26, 8.63], [9.71, 6.82, 7.69], [7.32, 0.17, 2.8], [7.67, 4.04, 3.88], [2.12, 9.3, 0.17], [4.16, 0.9, 7.14], [0.64, 4.64, 0.95], [7.12, 2.71, 9.34], [4.74, 4.17, 10.44], [4.06, 1.05, 1.56], [6.13, 2.73, 1.18], [3.54, 2.7, 5.19], [9.84, 6.62, 10.56], [8.63, 4.61, 1.58], [7.19, 10.7, 8.55], [6.1, 10.61, 0.58], [10.47, 9.46, 10.49], [4.64, 0.06, 4.82], [9.31, 1.86, 2.62], [6.01, 6.09, 5.36], [3.23, 6.7, 6.8], [3.56, 7.6, 4.21], [9.26, 4.42, 8.81]], "Sn": [[6.54, 7.71, 4.34], [10.5, 0.3, 3.08], [2.02, 8.91, 4.06], [10.58, 4.72, 10.29], [3.08, 8.1, 9.91], [5.41, 3.49, 8.64], [5.07, 6.06, 10.94]], "W": [[4.94, 1.74, 5.57], [9.26, 5.29, 3.27], [4.06, 2.56, 0.44], [7.85, 10.41, 1.19]]}}, "density": {"method": "The volume that VASP's r²SCAN+rVV10 gave after the learned potential's quench.", "known_error": "It was 4% from the measured density (root mean square) in 45 oxide glasses and dense films.", "g_per_cm3": 6.94}, "thermal_conductivity": {"method": "Calculated by the harmonic theory of Allen and Feldman, in r²SCAN+rVV10 without spin, by our plane-wave PAW DFT code. That relaxed the cell's atoms again at its volume, to 0.003 eV/Å, and found its force constants by perturbation theory, at 500 eV and Γ. They were interpolated to 4×4×4 wavevectors, with the long-ranged forces of the Born charges. A mode's diffusivity sums its couplings to the others by the heat flux, and we gave that sum's delta function a Gaussian's standard deviation of 0.99 meV, which is four spacings of the lower half of the modes. The modes have Bose–Einstein statistics, and the structure is frozen at every temperature. Anharmonicity, the long free paths of sound waves, any electrons' heat and a film's interfaces are left out.", "known_error": "It usually reads low, and it failed its check on films. For about 55 bulk oxide glasses at room temperature, it gave a median 0.8 of the measured value, and 0.65 to 1.1 for eight in ten. About a quarter of those were measured as diffusivities, which we multiplied by our own heat capacities. For 19 oxide and nitride films the median was 0.8 too, but that range was 0.5 to 1.6, and it predicted the changes between one laboratory's films no better than assuming none. In–Zn and In–Ga–Zn oxides read 0.45 to 0.75, and no oxide of Hf or Zr could be checked. Other temperatures are nearly unchecked, and the cold values can be much lower still, as Si₃N₄'s was at 100 K.", "cautions": ["Some of these results are doubtful; see the notes after them."], "at_300_k_w_per_m_k": 0.739, "along_x_y_and_z_at_300_k_w_per_m_k": [0.701, 0.72, 0.796], "by_temperature_w_per_m_k": {"100 K": 0.418, "150 K": 0.546, "200 K": 0.635, "250 K": 0.696, "300 K": 0.739, "400 K": 0.792, "500 K": 0.82, "600 K": 0.837}, "notes_on_the_results": {"cautions": ["In this cell, some interpolated modes away from Γ are imaginary, and are left out."]}}, "dielectric_response": {"method": "Perturbation theory in r²SCAN+rVV10 by our DFT code, on a shifted 2×2×2 mesh, with the ions' part from the harmonic modes at Γ. One soft mode can dominate that part in a cell.", "known_error": "These weren't themselves checked against measurements. In 356 oxide cells both constants were a median 2% above those of a method in VASP, whose static constant erred by about 25% against measured oxides. That one was 1.6 to 1.8 times too high for five of nine films with much La or Zr, and only 0.4 to 0.6 of the four highest measured constants, those of Nb₂O₅, SrTa₂O₆, LaLuO₃ and a bismuth borate.", "electronic_dielectric_constant": 4.48, "static_dielectric_constant": 20.2, "mean_born_charges_e": {"In": 3.4, "O": -2.17, "Sn": 4.02, "W": 6.17}}, "notes_on_the_results": {"remarks": ["1 of the 6 melts showed Bragg peaks at first, and ended amorphous only when cooled again, faster."]}, "run_times": ["r²SCAN+rVV10 relaxation, perturbation theory with a field and Allen–Feldman sums in our DFT code (102 atoms): 693 s on 16 vCPUs (AMD EPYC)."]}